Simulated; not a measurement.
{"material": "amorphous In₈₀Sn₂₀ oxide", "nominal_atomic_percent": {"In": 30.77, "O": 61.54, "Sn": 7.69}, "how_its_cells_were_made": "The learned potential PET-MAD-S 1.6 cooled 6 melts of about 98 atoms (starting temperature 3300 to 4200 K) at 72 to 240 K/ps, with its pressure corrected to DFT's, to 45% of their starting temperature, and then to 300 K in a few ps. VASP, in r²SCAN+rVV10 without spin, then relaxed each glass's atoms and volume at 0 K. Springs kept the hot anions from pairing. So fast a quench leaves more disorder than a real glass has, and the composition may really crystallise or unmix.", "cells": 6, "density": {"method": "The volume that VASP's r²SCAN+rVV10 gave after the learned potential's quench.", "known_error": "It was 4% from the measured density (root mean square) in 45 oxide glasses and dense films.", "g_per_cm3": 6.8}, "thermal_conductivity": {"method": "Calculated by the harmonic theory of Allen and Feldman, in r²SCAN+rVV10 without spin, by our plane-wave PAW DFT code. That relaxed each cell's atoms again at its volume, to 0.003 eV/Å, and found its force constants by perturbation theory, at 500 eV and Γ. They were interpolated to 4×4×4 wavevectors, with the long-ranged forces of the Born charges. A mode's diffusivity sums its couplings to the others by the heat flux, and we gave that sum's delta function a Gaussian's standard deviation of 0.99 to 1.1 meV, which is four spacings of the lower half of the modes. The modes have Bose–Einstein statistics, and the structure is frozen at every temperature. Anharmonicity, the long free paths of sound waves, any electrons' heat and a film's interfaces are left out.", "known_error": "It usually reads low, and it failed its check on films. For about 55 bulk oxide glasses at room temperature, it gave a median 0.8 of the measured value, and 0.65 to 1.1 for eight in ten. About a quarter of those were measured as diffusivities, which we multiplied by our own heat capacities. For 19 oxide and nitride films the median was 0.8 too, but that range was 0.5 to 1.6, and it predicted the changes between one laboratory's films no better than assuming none. In–Zn and In–Ga–Zn oxides read 0.45 to 0.75, and no oxide of Hf or Zr could be checked. Other temperatures are nearly unchecked, and the cold values can be much lower still, as Si₃N₄'s was at 100 K.", "numerical_tests": "In tests on three to fourteen oxide cells each, other k-points, a higher cutoff or HSE06 moved the value at 300 K by under 2%. Twice the atoms moved Al₂O₃'s by 2%, and SiO₂'s by −1 ± 8%. VASP's force constants, with our own sum, agreed within 3% in two cells.", "cautions": ["Some of these results are doubtful; see the notes after them."], "at_300_k_w_per_m_k": 0.782, "its_standard_error_over_the_cells": 0.02, "by_cell_at_300_k_w_per_m_k": {"1": 0.788, "2": 0.75, "3": 0.772, "4": 0.839, "5": 0.711, "6": 0.831}, "thermal_diffusivity_at_300_k_mm2_per_s": 0.318, "by_temperature_w_per_m_k": {"100 K": 0.445, "150 K": 0.58, "200 K": 0.674, "250 K": 0.738, "300 K": 0.782, "400 K": 0.835, "500 K": 0.864, "600 K": 0.88}, "notes_on_the_results": {"cautions": ["In cell 5, some interpolated modes away from Γ are imaginary, and are left out."]}}, "minimum_thermal_conductivity": {"method": "Cahill and Pohl's formula, for comparison, with the speeds of sound from Voigt's averages of VASP's r²SCAN+rVV10 elastic constants. For those a learned potential proposed how the ions follow a strain.", "known_error": "For about 75 oxides and nitrides, the value at 300 K was a median 1.0 times the measured one, and 0.7 to 1.6 for eight in ten. Such cells' Young's moduli average about a fifth under the measured ones, so the speeds are probably a tenth low.", "longitudinal_and_transverse_speeds_km_per_s": [4.89, 2.41], "at_300_k_w_per_m_k": 0.87, "at_high_temperature_w_per_m_k": 0.96}, "thermodynamics": {"method": "Our harmonic sums over the same r²SCAN+rVV10 modes of our DFT code, at constant volume.", "known_error": "They weren't checked against measurements. They leave out anharmonicity, expansion, the glass transition and the configurational entropy.", "heat_capacity_j_per_g_k": {"100 K": 0.164, "150 K": 0.237, "200 K": 0.292, "250 K": 0.333, "300 K": 0.362, "400 K": 0.398, "500 K": 0.417, "600 K": 0.429}, "vibrational_entropy_at_300_k_j_per_k_and_mole_of_atoms": 22.1, "zero_point_energy_mev_per_atom": 61.7}, "vibrations": {"method": "Our sums over the same harmonic r²SCAN+rVV10 modes and Allen–Feldman diffusivities of our DFT code, with the cells pooled. A participation ratio is 1 where all atoms share a mode's energy equally.", "known_error": "They weren't checked against measurements. In four cells of various glasses, VASP's wavenumbers agreed within about 5 cm⁻¹ (root mean square). So small a cell describes the lowest band poorly, and overstates a localised mode's participation ratio.", "columns": ["per cent of the modes", "their mean diffusivity in mm²/s", "per cent of the conductivity at 300 K", "their mean participation ratio at Γ", "per cent of the infrared intensity at Γ, by the Born charges of every cell"], "by_wavenumber_per_cm": {"0 to 50": [2.2, 0.807, 7.0, 0.18, 0.3], "50 to 100": [9.6, 0.463, 17.5, 0.28, 1.4], "100 to 150": [11.9, 0.42, 19.3, 0.32, 2.9], "150 to 200": [10.3, 0.385, 15.0, 0.36, 5.1], "200 to 250": [8.6, 0.267, 8.4, 0.38, 6.3], "250 to 300": [7.0, 0.188, 4.6, 0.32, 8.3], "300 to 350": [6.3, 0.212, 4.4, 0.27, 10.0], "350 to 400": [6.3, 0.231, 4.5, 0.25, 14.3], "400 to 450": [6.6, 0.263, 5.0, 0.26, 16.6], "450 to 500": [6.7, 0.269, 4.7, 0.28, 11.9], "500 to 550": [6.6, 0.245, 3.9, 0.26, 8.3], "550 to 600": [6.4, 0.218, 3.1, 0.24, 6.1], "600 to 650": [5.2, 0.171, 1.8, 0.18, 3.9], "650 to 700": [4.0, 0.108, 0.8, 0.12, 2.9], "700 to 750": [2.1, 0.04, 0.1, 0.05, 1.5], "750 to 800": [0.2, 0.02, 0.0, 0.03, 0.2]}}, "dielectric_response": {"method": "Perturbation theory in r²SCAN+rVV10 by our DFT code, on a shifted 2×2×2 mesh, with the ions' part from the harmonic modes at Γ. One soft mode can dominate that part in a cell, so these are medians over every cell.", "known_error": "These weren't themselves checked against measurements. In 356 oxide cells both constants were a median 2% above those of a method in VASP, whose static constant erred by about 25% against measured oxides. That one was 1.6 to 1.8 times too high for five of nine films with much La or Zr, and only 0.4 to 0.6 of the four highest measured constants, those of Nb₂O₅, SrTa₂O₆, LaLuO₃ and a bismuth borate.", "electronic_dielectric_constant": 4.49, "static_dielectric_constant": 16.4, "mean_born_charges_e": {"In": 3.29, "O": -2.14, "Sn": 4.0}}, "notes_on_the_results": {"remarks": ["2 of the 6 melts showed Bragg peaks at first, and ended amorphous only when cooled again, faster."]}, "run_times": ["r²SCAN+rVV10 relaxation, perturbation theory with a field and Allen–Feldman sums in our DFT code, 6 runs (96 to 99 atoms): 616 to 800 s each on 16 vCPUs (AMD EPYC)."]}